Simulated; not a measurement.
{"fragment": "AlH(N(CH3)3)", "formula": "AlC3H10N", "face": "Ni₂Al₃(10-11)", "about": "Part of a network of reactions for the thermal atomic layer deposition of Ni2Al3 on itself. The slab was cut from the crystal at rev-vdW-DF2's lattice (a = 4.023, c = 4.895 Å), and is 8.5 Å thick, with its lowest 56% of atoms held and Al outermost. In rev-vdW-DF2 it had the lowest surface energy of 27 endings of 9 low-index faces that aren't polar, each in its smallest cell, at chemical potentials midway between those of the film's equilibria with its two neighbouring solids. In rev-vdW-DF2's tests of this slab with Cl, CO and an adatom, a finer k-mesh than the energies' moved an energy of adsorption by up to 0.01 eV (0.9%), a wider cell (where the site was the same) by 0.01 eV (0.9%), and more held layers by 0.04 eV (2.9%), where the percentages are of those energies' mean size.", "method": "Plane-wave PAW DFT. rev-vdW-DF2 made the structures and vibrations, from starts that learned potentials proposed, and r²SCAN+rVV10, optB88-vdW and RPBE are single points on those structures. optB88-vdW is close kin to rev-vdW-DF2, so their agreement shows little, and RPBE has no dispersion, so it binds large fragments too weakly. A star marks what is adsorbed. Each fragment is alone in its cell on a clean face, where a film that grows is crowded and rough. Energies are electronic, with no zero-point energy unless they say so. The slab is Al60Ni30, with its lowest 50 atoms held, in a cell of 1.21 nm² by 27.5 Å, with a dipole correction. Its k-mesh is 2×2 shifted for structures and 3×3 for energies, which are extrapolated from a Gaussian smearing of 0.2 eV. Each energy had a search for lower electronic states. rev-vdW-DF2's also tested for a magnet, and the other methods have spin only where it found one. Free molecules and solids were relaxed in rev-vdW-DF2 too, in cells and meshes of their own, and each method has one cutoff for them and the slab. Atoms count as bonded within 1.22 times the sum of their covalent radii plus 0.1 Å, and hollows of different stacking aren't told apart. Wavenumbers are with the slab held still, so by the reduced mass the stretch of a bond to one of its atoms is too low, by up to about half where that atom is much the lighter.", "search": "The learned potential PET-MAD relaxed 112 starts, which were made by docking it at random sites. It then tried 96 changes to the lowest. Another learned potential relaxed 144 more starts. DFT relaxed 5 of the proposed structures.", "known_errors": ["Against 9 binding energies of H, O and small molecules on Ru, Rh and Ir, derived from measurements, the mean absolute error was 0.33 eV (29% of the mean size) in rev-vdW-DF2, 0.49 (43%) in r²SCAN+rVV10, 0.33 (29%) in optB88-vdW and 0.29 (25%) in RPBE. In rev-vdW-DF2, all of them were too strong. RPBE's error is mostly that of NH₃ and two alkanes, which it binds too weakly or not at all. In rev-vdW-DF2, 7 differences between them of over 0.2 eV (0.61 on average) were 25% off, and 100% had the right sign. So rev-vdW-DF2 missed our pass mark (0.2 eV and 25%, with differences under 50% off and 85% right in sign). Trends between faces are barely tested. No measured case had a halogen, a precursor or a large ligand, or was on Mo or a compound.", "In all 26 whole reactions that were checked against tabulated enthalpies (of metal halides, carbonyls and RuO₄), all four methods put the way from the gaseous precursor to the film too far uphill, by a mean 1.6 to 1.9 eV a molecule (47% to 57% of the mean size). Their spread doesn't show this error, and how it's shared among the steps is unknown.", "A random 75 early fragments were searched again, about three times as hard and from another seed. In rev-vdW-DF2 that found a state over 0.1 eV lower (3% of a mean formation energy) in 6 of them, by at most 0.8 eV. The larger ones among them had had about 50 to 65 starts on PET-MAD, where later ones have 112."], "first_starts_that_became_something_else_on_PET-MAD": {"Al(N(CH3)3)* + H*": 6}, "formation_energy_eV": {"reaction": "Al(solid) + 3 CH4(g) + NH3(g) → AlH(N(CH3)3)* + 2.5 H2(g)", "rev-vdW-DF2": 1.38, "r²SCAN+rVV10": 1.6, "optB88-vdW": 1.23, "RPBE": 2.58, "range": "1.35 eV, 80% of their mean size (0.37 eV without RPBE)", "signs": "agree"}, "in_rev-vdW-DF2": {"bonded": "Al to 4 Al; H to 1 Al", "bonds_to_the_slab_Å": {"Al1–Al(s)": [2.61, 2.62, 2.67, 2.79], "H15–Al(s)": [1.77]}, "own_bonds_Å": {"Al1–N6": 2.09, "C2–N6": 1.48, "N6–C7": 1.48, "N6–C11": 1.48, "Al1–H15": 1.74}, "bader_charge_e": -0.31, "bader_charges_e": {"Al1": 0.58, "C2": 0.28, "N6": -1.13, "C7": 0.29, "C11": 0.29}, "work_function_eV": {"clean": 3.87, "with_it": 2.54}, "largest_move_of_a_slab_atom_Å": 0.17, "wavenumbers_cm-1": "37 45 52 106 147 147 233 239 252 279 280 327 410 412 475 500 794 987 989 1036 1076 1078 1168 1207 1232 1233 1304 1388 1389 1422 1428 1431 1432 1450 1451 1461 2917 2921 2926 3004 3005 3006 3033 3036 3038", "poses_and_their_eV_above_it_on_the_structures_mesh": [["Al to 4 Al; H to 1 Al", 0.0], ["Al to 4 Al; H to 1 Al", 0.03], ["Al to 4 Al; H to 1 Al", 0.1]], "structure_Å": "Al1 0.00 0.00 1.76; C2 0.57 1.37 4.25; H3 1.59 1.47 3.85; H4 -0.05 2.18 3.84; H5 0.60 1.45 5.35; N6 0.00 0.07 3.85; C7 -1.38 -0.07 4.35; H8 -1.41 0.00 5.45; H9 -1.79 -1.03 4.02; H10 -2.00 0.74 3.91; C11 0.84 -1.04 4.37; H12 0.87 -1.01 5.47; H13 0.43 -2.00 4.04; H14 1.86 -0.94 3.97; H15 -0.87 -1.51 1.76; Al(s) 1.01 1.69 -0.04; Al(s) -1.13 -1.90 0.06; Al(s) -1.68 1.15 0.12; Al(s) 1.82 -0.93 0.12"}, "run_times": ["a search for a fragment's poses with the learned potential PET-MAD (105 atoms): 661 s on 16 vCPUs (AMD EPYC).", "relaxations with a learned potential, and not DFT (105 atoms): 11 s on one shared H100.", "rev-vdW-DF2 relaxation of a slab, 6 runs (90 to 105 atoms): 31 to 922 s each on 16 vCPUs (AMD EPYC, Intel Xeon).", "rev-vdW-DF2 single point on a slab, with a search for lower electronic states, 3 runs (90 to 105 atoms): 22 to 587 s each on 16 vCPUs (AMD EPYC, Intel Xeon).", "r²SCAN+rVV10 single point on a slab, with a search for lower electronic states, 2 runs (90 to 105 atoms): 193 to 209 s each on 16 vCPUs (Intel Xeon).", "optB88-vdW single point on a slab, with a search for lower electronic states, 2 runs (90 to 105 atoms): 58 to 123 s each on 16 vCPUs (AMD EPYC, Intel Xeon).", "RPBE single point on a slab, with a search for lower electronic states, 2 runs (90 to 105 atoms): 52 to 205 s each on 16 vCPUs (AMD EPYC, Intel Xeon).", "rev-vdW-DF2 force constants of an adsorbate by finite differences in the DFT code, 3 runs (105 atoms): 392 to 625 s each on 16 vCPUs (AMD EPYC)."]}